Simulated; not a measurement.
{"formula": "ZrVI6", "space_group": "P-31m", "property": "band gap and magnetic moments under pressure", "method": {"name": "r²SCAN+U+rVV10 (U = 1 eV on V), from cells of slightly less and more volume with the shape and atoms relaxed, at 0 K", "program": "dft", "known_error": "In our tests of r²SCAN on nine mostly stiff crystals without moments, the gap's dE/d ln V was on average 1.0 eV from the measured one and its dE/dP 7 meV per GPa, though a soft crystal's error per GPa can be many times that, and those tests say nothing of a magnet's slopes."}, "notes": ["Its molecules, chains or layers are only weakly bound to one another, so the modulus, and any slope per GPa, is rough.", "The slopes leave out spin–orbit coupling, which can change them.", "The remaining notes are on the crystal's structure and ground state.", "In our tests on five chlorides and bromides, the gap in r²SCAN with a U was up to 1.5 eV too narrow.", "r²SCAN+U+rVV10 can choose the wrong magnetic order, or give one to a crystal that really has none."], "caution": "Some of these results are doubtful; see the notes after them.", "structure": {"cell": {"a": 7.186, "c": 6.756}, "sites": [["Zr", "1a", 0, 0, 0], ["V", "1b", 0, 0, 0.5], ["I", "6k", 0.32, 0, 0.2523]], "relaxed_in": "r²SCAN+U+rVV10 (U = 1 eV on V)", "starting_structure": "a calculated one from the Open Quantum Materials Database"}, "values": {"gap_slope_with_pressure_meV_per_GPa": -60.8, "gap_slope_with_log_volume_eV": 0.75, "least_direct_gap_slope_with_log_volume_eV": 0.71, "log_moment_slope_with_log_volume": 0.03, "hydrostatic_bulk_modulus_GPa": 12.4}, "ground_state": {"method": "r²SCAN+U+rVV10", "program": "dft", "energy_above_hull_meV_per_atom": 3, "band_gap_eV": 1.64, "band_gap_with_spin_orbit_eV": 1.57, "magnetic_order": "antiferromagnetic"}, "notes_on_the_results": {"notes": ["With 2% less and more volume (steps of 0.02 in ln V), and the shape and atoms relaxed, in the same magnetic order, the pressure changes by +0.26 and −0.23 GPa, which is a bulk modulus of 12.4 GPa. Each 1% of volume changes a by 0.41% and c by 0.17%.", "The r²SCAN+U+rVV10 gap changes by −15 meV when squeezed and by +15 meV when stretched, so dE/d ln V is 0.75 eV and dE/dP is −60.8 meV per GPa.", "The least direct gap changes by −14 meV when squeezed and by +14 meV when stretched, so its dE/d ln V is 0.71 eV and its dE/dP is −57.0 meV per GPa.", "The integral of the spin density's size, which is 0.41 μB per atom, changes by −0.05% when squeezed and by +0.06% when stretched, so d ln m/d ln V is 0.03.", "A slope of under 1 eV in the volume is within the method's error, so even its sign is unsure."]}, "run_times": {"this_property": ["r²SCAN+U+rVV10 relaxation in a fixed cell, 5 runs (16 atoms, 75 k-points, spin-polarised): from 31 s (1 step) to 1.7 min (4 steps) on 16 vCPUs (Intel Xeon), summing to 4.7 min.", "r²SCAN+U+rVV10 single point with band energies, 3 runs (16 atoms, 75 k-points, bands at 19 k-points, spin-polarised): 34 to 47 s each on 16 vCPUs (Intel Xeon), summing to 2.0 min.", "Together these used 1.8 vCPU-hours."]}}